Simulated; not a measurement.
{"formula": "InGaP2", "space_group": "P-4m2", "property": "Seebeck coefficient against doping and temperature", "of": {"carriers": "holes"}, "method": {"name": "Boltzmann equation at a constant relaxation time, on r²SCAN's bands with spin–orbit coupling", "program": "The DFT code and BoltzTraP2 26.3.1"}, "notes": ["BoltzTraP2 interpolated the bands from 268 k-points that symmetry leaves distinct, and misses further points near the edges by about 1 meV.", "Each mass is that of one parabolic band with as many holes and the same conductivity or Seebeck coefficient.", "The values without an axis are for grains of all orientations side by side.", "While one sign of carrier conducts, the coefficient depends on how the relaxation time changes with energy, and not on its length. The second set of values has scattering in proportion to the density of states, which in doped crystals missed measurements by more, nearly always falling short, and sometimes had the wrong sign.", "Doping only moves the Fermi level in the static crystal's bands, which is crude at 10²¹ per cm³. Phonon drag and polarons are left out, and whether the crystal can be so doped or so heated isn't calculated.", "The remaining notes are on the crystal's structure and ground state.", "The gap in r²SCAN is typically 20 to 30% too narrow, by our tests."], "caution": "Some of these results are doubtful; see the notes after them.", "structure": {"cell": {"a": 4.002, "c": 5.718}, "sites": [["In", "1a", 0, 0, 0], ["Ga", "1c", 0.5, 0.5, 0.5], ["P", "2g", 0, 0.5, 0.2714]], "relaxed_in": "r²SCAN", "starting_structure": "an ordered model of a disordered alloy, made by putting other elements into a structure from the Materials Project or the Crystallography Open Database and relaxing it with the learned potential PET-OMat"}, "values": {"net_doping_per_cm3": [1e+18, 1e+19, 1e+20, 1e+21], "seebeck_coefficient_microvolt_per_K": {"300 K": [466, 278, 124, 46], "600 K": [592, 396, 216, 88], "900 K": [665, 468, 278, 123]}, "seebeck_coefficient_with_scattering_by_density_of_states_microvolt_per_K": {"300 K": [343, 173, 62, 26], "600 K": [485, 293, 131, 49], "900 K": [562, 369, 189, 71]}, "seebeck_coefficient_by_axis_microvolt_per_K": {"a": {"300 K": [465, 277, 122, 46], "600 K": [588, 392, 211, 88], "900 K": [661, 464, 274, 123]}, "c": {"300 K": [470, 280, 131, 46], "600 K": [603, 407, 227, 88], "900 K": [674, 477, 286, 122]}}, "conductivity_over_relaxation_time_1e18_per_ohm_m_s": {"300 K": [0.063, 0.62, 5.8, 50], "600 K": [0.057, 0.56, 5.5, 49], "900 K": [0.053, 0.53, 5.2, 49]}, "conductivity_over_relaxation_time_by_axis_1e18_per_ohm_m_s": {"a": {"300 K": [0.068, 0.66, 6.2, 49], "600 K": [0.06, 0.59, 5.7, 49], "900 K": [0.055, 0.55, 5.4, 49]}, "c": {"300 K": [0.053, 0.52, 4.9, 51], "600 K": [0.05, 0.5, 5.0, 50], "900 K": [0.05, 0.5, 5.0, 49]}}, "undoped_seebeck_coefficient_microvolt_per_K": {"900 K": -375}, "undoped_seebeck_coefficient_with_scattering_by_density_of_states_microvolt_per_K": {"900 K": -716}, "undoped_seebeck_coefficient_by_axis_microvolt_per_K": {"a": {"900 K": -394}, "c": {"900 K": -327}}, "undoped_conductivity_over_relaxation_time_1e18_per_ohm_m_s": {"900 K": 0.0013}, "undoped_conductivity_over_relaxation_time_by_axis_1e18_per_ohm_m_s": {"a": {"900 K": 0.0014}, "c": {"900 K": 0.0012}}, "undoped_carriers_of_each_sign_per_cm3": {"900 K": 6700000000000000.0}, "fermi_level_below_the_valence_band_top_eV": {"300 K": [-0.06, 0.01, 0.1, 0.31], "600 K": [-0.2, -0.08, 0.06, 0.3], "900 K": [-0.37, -0.19, 0.01, 0.28]}, "conductivity_mass_in_electron_masses": {"300 K": [0.45, 0.46, 0.49, 0.57], "600 K": [0.5, 0.5, 0.52, 0.57], "900 K": [0.53, 0.53, 0.54, 0.58]}, "seebeck_mass_in_electron_masses": {"300 K": [0.81, 0.85, 1.0, 1.6], "600 K": [1.1, 1.1, 1.2, 1.5], "900 K": [1.3, 1.3, 1.3, 1.5]}, "highest_power_factor_over_relaxation_time_1e10_W_per_m_K2_s": {"300 K": 11, "600 K": 38, "900 K": 73}, "doping_at_that_power_factor_per_cm3": {"300 K": 7e+20, "600 K": 9e+20, "900 K": 1e+21}, "seebeck_coefficient_at_that_power_factor_microvolt_per_K": {"300 K": 58, "600 K": 95, "900 K": 123}, "with_a_coefficient_of_at_least_100_microvolt_per_K": {"highest_power_factor_over_relaxation_time_1e10_W_per_m_K2_s": {"300 K": 9.4, "600 K": 38}, "doping_at_that_power_factor_per_cm3": {"300 K": 2e+20, "600 K": 7e+20}, "seebeck_coefficient_at_that_power_factor_microvolt_per_K": {"300 K": 101, "600 K": 102}}, "gap_of_these_bands_eV": 1.33}, "ground_state": {"method": "r²SCAN", "program": "dft", "energy_above_hull_meV_per_atom": 29, "magnetic_order": "none"}, "notes_on_the_results": {"notes": ["The bands have a gap of 1.33 eV, against a gap of 1.36 eV without spin–orbit coupling.", "Within 0.3 eV of their top, the valence bands have maxima at Γ (one valley), at Γ (one valley, 0.05 eV lower) and at Γ (one valley, 0.24 eV lower).", "The undoped values hang on the gap, and the coefficient above all on the assumption that electrons and holes have the same relaxation time. At 900 K they hold only for a perfect crystal, since a real one's defects can outnumber so few carriers. At 300 and 600 K the gap is too wide for the sums to give them.", "The highest power factor is sought among the dopings of 10¹⁷ to 10²¹ per cm³ that give the coefficient the carriers' own sign, and leave the Fermi level within 0.5 eV of the gap. At 900 K it is still rising at one of those limits. At 300 and 600 K its coefficient is under 100 μV/K in size, so the carriers' own conduction of heat would leave a poor thermoelectric.", "The remaining notes are on the crystal's structure and ground state.", "Another structure of this formula, one from Alexandria in space group I-42d, lies 17 meV per atom below the crystal."], "on_the_method": {"known_error": "In our only tests with gaps over 1 eV in r²SCAN, on three oxides and TiCoSb, whose gaps reach 2.2 eV, it fell short of all 14 measured coefficients, typically by a third."}}, "run_times": {"this_property": ["r²SCAN+SOC single point with band energies, 2 runs (4 atoms, 96 k-points): 11 s (bands at 26 k-points) and 13 s (bands at 50 k-points) on 4 vCPUs.", "r²SCAN+SOC single point with band energies, 2 runs (4 atoms, 96 k-points): 7 s (bands at 116 k-points) and 10 s (bands at 108 k-points) on 16 vCPUs (AMD EPYC).", "BoltzTraP2, band interpolation and Boltzmann transport (4 atoms, 12 bands, 268 irreducible k-points): 18 s on 4 vCPUs (AMD EPYC).", "BoltzTraP2, band interpolation and search for valleys (4 atoms, 12 bands, 268 irreducible k-points): 17 s on 4 vCPUs (AMD EPYC).", "Together these used 8.5 vCPU-minutes."]}}